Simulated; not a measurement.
{"formula": "LiTlPuCl5", "space_group": "C2/c", "property": "electric field gradients and quadrupole couplings", "method": {"name": "r²SCAN+U (U = 1 eV on Pu)", "program": "dft", "known_error": "In our tests on 74 crystals, none a known magnet or with a U, 83 quadrupole couplings lay typically 10% from the measured ones, but small ones can be far off, and in four salts with nearly degenerate d orbitals Fe's Mössbauer splittings were mostly 1.6 to 3 times too large."}, "notes": ["The gradients are for atoms at rest. Vzz is the tensor's principal value of largest size. A coupling is the size of eQVzz/h, for the isotope's tabulated quadrupole moment Q (Stone, IAEA, INDC(NDS)-0833, 2021). A site's number counts its element's sites in the structure's order.", "Spin–orbit coupling is left out, which can move the gradients at and beside Tl and Pu. In our tests it moved some heavy elements' by next to nothing, and Bi's in Bi₂Se₃ by over half.", "We haven't compared a gradient at Tl with measurement, so the known error doesn't cover it.", "The gradients are those of the magnetic state, whose order, uneven filling of the orbitals or slight distortion can give a site a gradient or an asymmetry that the structure's symmetry forbids. Where it makes a site's atoms differ, the largest is given. An NQR line leaves out the hyperfine field of that order, which would split it.", "The remaining notes are on the crystal's structure and ground state.", "With spin–orbit coupling a gap in r²SCAN+U is usually too narrow, so it needn't be nearer the real one than the gap without.", "r²SCAN+U can choose the wrong magnetic order, or give one to a crystal that really has none."], "caution": "Some of these results are doubtful; see the notes after them.", "values": {"sites": {"Li": {"Vzz_1e21_V_per_m2": 0.031, "asymmetry": 0.46, "isotope": "7Li", "quadrupole_coupling_size_MHz": 0.03, "highest_NQR_line_MHz": 0.016}, "Tl": {"Vzz_1e21_V_per_m2": 13.6, "asymmetry": 0.17}, "Pu": {"Vzz_1e21_V_per_m2": null}, "Cl1": {"Vzz_1e21_V_per_m2": -3.9, "asymmetry": 0.95, "Vzz_axis": "at 88° to its shortest bond (to Pu)", "isotope": "35Cl", "quadrupole_coupling_size_MHz": 7.71, "highest_NQR_line_MHz": 4.4}, "Cl2": {"Vzz_1e21_V_per_m2": 3.41, "asymmetry": 0.56, "Vzz_axis": "at 40° to its shortest bond (to Li)", "isotope": "35Cl", "quadrupole_coupling_size_MHz": 6.73, "highest_NQR_line_MHz": 3.54}, "Cl3": {"Vzz_1e21_V_per_m2": 3.74, "asymmetry": 0.24, "Vzz_axis": "at 34° to its shortest bond (to Li)", "isotope": "35Cl", "quadrupole_coupling_size_MHz": 7.38, "highest_NQR_line_MHz": 3.72}}}, "structure": {"cell": {"a": 8.793, "b": 12.119, "c": 10.029, "beta": 112.39}, "sites": [["Li", "4e", 0, 0.3106, 0.25], ["Tl", "4e", 0, 0.6414, 0.25], ["Pu", "4a", 0, 0, 0], ["Cl", "4e", 0, 0.9067, 0.25], ["Cl", "8f", 0.1169, 0.1995, 0.1192], ["Cl", "8f", 0.1846, 0.4307, 0.4319]], "relaxed_in": "r²SCAN+U (U = 1 eV on Pu)", "starting_structure": "a calculated one from the Alexandria database"}, "ground_state": {"method": "r²SCAN+U", "program": "dft", "energy_above_hull_meV_per_atom": 47, "magnetic_order": "ferromagnetic", "kind_of_order_is_decided_in_this_method": false}, "notes_on_the_results": {"notes": ["In 10²¹ V/m², Vzz comes out as +15.6 (asymmetry 0.29) at Pu. That isn't given as a value, since the f shell may be partly filled, and this calculation can't be relied on for which of its orbitals are filled.", "By Löwdin's projections, Cl1's p orbital along the axis of Vzz holds 1.85 electrons, and the two across it 1.77 each on average; Cl2's p orbital along the axis of Vzz holds 1.80 electrons, and the two across it 1.85 each on average; Cl3's p orbital along the axis of Vzz holds 1.80 electrons, and the two across it 1.86 each on average. These counts move charge from anions to cations, so they compare only between sites with like neighbours, and to about 0.03 electron. In our tests an imbalance of under 0.2 electron followed the gradient poorly.", "Where the asymmetry is near 1, Vzz's sign and axis say little.", "The remaining notes are on the crystal's structure and ground state.", "The ground state's moments on plutonium are the spins alone, without the orbital moments that spin–orbit coupling brings. The real moments on plutonium, and their order, may be quite different, or they may vanish.", "The magnetic order is undecided, since the lowest states are too close to rank with confidence.", "The electrons with a U may settle in several states, and this is the lowest that a search found in this cell."]}, "run_times": {"this_property": ["r²SCAN+U single point with electric field gradients (16 atoms, 96 k-points, spin-polarised): 99 s on 16 vCPUs (Intel Xeon).", "r²SCAN+U single point (16 atoms, 96 k-points, spin-polarised): 2.3 min on 16 vCPUs (Intel Xeon).", "Together these used 63 vCPU-minutes."]}}